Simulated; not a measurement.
{"formula": "IrS2", "space_group": "Pnma", "property": "infrared spectrum", "method": {"name": "r²SCAN, from the harmonic vibrations at Γ and the Born charges", "program": "dft", "known_error": "In our tests of r²SCAN on 200 measured infrared and Raman lines of 41 crystals, half of the frequencies were within 1.6% and nine in ten within 7%, soft ones worst, but no intensity was compared with a measurement."}, "notes": ["By symmetry, the optical modes are 12Ag + 6B1g + 12B2g + 6B3g, seen in Raman spectra alone; 11B1u + 5B2u + 11B3u, seen in infrared spectra alone; and 6Au, seen in neither.", "Only a few kinds of bond are examined in naming a mode's motion, so it may also stretch others.", "The lines are at their harmonic, transverse frequencies. Stability away from Γ wasn't calculated. Intensities are areas, averaged over directions and for a mole of the formula as it's written. A relative one has the largest as 100, and is null where symmetry forbids the line. Brackets give the direction of the field that is absorbed. Only the main shares of the kinetic energy are given.", "The values leave out spin–orbit coupling."], "caution": "Some of these results are doubtful; see the notes after them.", "structure": {"cell": {"a": 19.949, "b": 3.58, "c": 5.655}, "sites": [["Ir", "4c", 0.0773, 0.25, 0.0733], ["Ir", "4c", 0.3038, 0.25, 0.0588], ["S", "4c", 0.1237, 0.25, 0.4531], ["S", "4c", 0.2633, 0.25, 0.6792], ["S", "4c", 0.3591, 0.25, 0.4366], ["S", "4c", 0.4914, 0.25, 0.723]], "relaxed_in": "r²SCAN", "starting_structure": "a measured one from the Crystallography Open Database"}, "values": {"infrared_active_lines": 27, "strongest_line_cm-1": 236, "its_intensity_km_per_mol": 56.8, "total_intensity_km_per_mol": 383, "highest_polar_longitudinal_frequency_cm-1": 478, "lines": [{"frequency_cm-1": 44, "symmetry": "B3g", "relative_intensity": null, "raman_active": true, "kinetic_energy": "Ir 76%, S 24%"}, {"frequency_cm-1": 47, "symmetry": "Ag", "relative_intensity": null, "raman_active": true, "kinetic_energy": "Ir 76%, S 24%"}, {"frequency_cm-1": 65, "symmetry": "Au", "relative_intensity": null, "raman_active": false, "kinetic_energy": "Ir 79%, S 21%"}, {"frequency_cm-1": 67, "symmetry": "B3u (∥ a)", "relative_intensity": 0, "raman_active": false, "kinetic_energy": "Ir 75%, S 25%"}, {"frequency_cm-1": 75, "symmetry": "B2g", "relative_intensity": null, "raman_active": true, "kinetic_energy": "Ir 78%, S 22%"}, {"frequency_cm-1": 86, "symmetry": "B1u (∥ c)", "relative_intensity": 0, "raman_active": false, "kinetic_energy": "Ir 81%, S 19%"}, {"frequency_cm-1": 97, "symmetry": "B2u (∥ b)", "relative_intensity": 0, "raman_active": false, "kinetic_energy": "Ir 84%, S 16%"}, {"frequency_cm-1": 100, "symmetry": "B1g", "relative_intensity": null, "raman_active": true, "kinetic_energy": "Ir 83%, S 17%"}, {"frequency_cm-1": 101, "symmetry": "B2g", "relative_intensity": null, "raman_active": true, "kinetic_energy": "Ir 78%, S 22%"}, {"frequency_cm-1": 113, "symmetry": "B1u (∥ c)", "relative_intensity": 0, "raman_active": false, "kinetic_energy": "Ir 82%, S 18%"}, {"frequency_cm-1": 120, "symmetry": "Au", "relative_intensity": null, "raman_active": false, "kinetic_energy": "Ir 89%"}, {"frequency_cm-1": 124, "symmetry": "B3g", "relative_intensity": null, "raman_active": true, "kinetic_energy": "Ir 91%"}, {"frequency_cm-1": 125, "symmetry": "Ag", "relative_intensity": null, "raman_active": true, "kinetic_energy": "Ir 88%"}, {"frequency_cm-1": 128, "symmetry": "B3u (∥ a)", "relative_intensity": 7, "raman_active": false, "kinetic_energy": "Ir 88%"}, {"frequency_cm-1": 129, "symmetry": "B1g", "relative_intensity": null, "raman_active": true, "kinetic_energy": "Ir 93%"}, {"frequency_cm-1": 138, "symmetry": "Ag", "relative_intensity": null, "raman_active": true, "kinetic_energy": "Ir 89%"}, {"frequency_cm-1": 146, "symmetry": "B1u (∥ c)", "relative_intensity": 0, "raman_active": false, "kinetic_energy": "Ir 92%"}, {"frequency_cm-1": 152, "symmetry": "B2g", "relative_intensity": null, "raman_active": true, "kinetic_energy": "Ir 93%"}, {"frequency_cm-1": 159, "symmetry": "B3u (∥ a)", "relative_intensity": 0, "raman_active": false, "kinetic_energy": "Ir 95%"}, {"frequency_cm-1": 171, "symmetry": "Ag", "relative_intensity": null, "raman_active": true, "kinetic_energy": "Ir 87%"}, {"frequency_cm-1": 178, "symmetry": "B2g", "relative_intensity": null, "raman_active": true, "kinetic_energy": "Ir 94%"}, {"frequency_cm-1": 236, "symmetry": "B3u (∥ a)", "relative_intensity": 100, "raman_active": false, "kinetic_energy": "S 93%"}, {"frequency_cm-1": 237, "symmetry": "B1u (∥ c)", "relative_intensity": 5, "raman_active": false, "kinetic_energy": "S 98%"}, {"frequency_cm-1": 256, "symmetry": "Ag", "relative_intensity": null, "raman_active": true, "kinetic_energy": "S 90%"}, {"frequency_cm-1": 265, "symmetry": "B2g", "relative_intensity": null, "raman_active": true, "kinetic_energy": "S 82%, Ir 18%"}, {"frequency_cm-1": 277, "symmetry": "B1u (∥ c)", "relative_intensity": 46, "raman_active": false, "kinetic_energy": "S 92%"}, {"frequency_cm-1": 289, "symmetry": "Ag", "relative_intensity": null, "raman_active": true, "kinetic_energy": "S 89%"}, {"frequency_cm-1": 294, "symmetry": "Au", "relative_intensity": null, "raman_active": false, "kinetic_energy": "S 88%", "motion": "stretches Ir–S"}, {"frequency_cm-1": 294, "symmetry": "B2u (∥ b)", "relative_intensity": 1, "raman_active": false, "kinetic_energy": "S 88%", "motion": "stretches Ir–S"}, {"frequency_cm-1": 299, "symmetry": "B3u (∥ a)", "relative_intensity": 40, "raman_active": false, "kinetic_energy": "S 85%, Ir 15%"}, {"frequency_cm-1": 309, "symmetry": "B1g", "relative_intensity": null, "raman_active": true, "kinetic_energy": "S 95%", "motion": "stretches Ir–S"}, {"frequency_cm-1": 309, "symmetry": "B3g", "relative_intensity": null, "raman_active": true, "kinetic_energy": "S 96%", "motion": "stretches Ir–S"}, {"frequency_cm-1": 311, "symmetry": "B1u (∥ c)", "relative_intensity": 98, "raman_active": false, "kinetic_energy": "S 82%, Ir 18%"}, {"frequency_cm-1": 317, "symmetry": "B2g", "relative_intensity": null, "raman_active": true, "kinetic_energy": "S 93%"}, {"frequency_cm-1": 319, "symmetry": "Ag", "relative_intensity": null, "raman_active": true, "kinetic_energy": "S 89%"}, {"frequency_cm-1": 327, "symmetry": "B3u (∥ a)", "relative_intensity": 88, "raman_active": false, "kinetic_energy": "S 80%, Ir 20%", "motion": "stretches Ir–S"}, {"frequency_cm-1": 333, "symmetry": "B2g", "relative_intensity": null, "raman_active": true, "kinetic_energy": "S 86%", "motion": "stretches Ir–S"}, {"frequency_cm-1": 335, "symmetry": "B1u (∥ c)", "relative_intensity": 32, "raman_active": false, "kinetic_energy": "S 81%, Ir 19%"}, {"frequency_cm-1": 335, "symmetry": "B1g", "relative_intensity": null, "raman_active": true, "kinetic_energy": "S 91%", "motion": "stretches Ir–S"}, {"frequency_cm-1": 336, "symmetry": "Ag", "relative_intensity": null, "raman_active": true, "kinetic_energy": "S 88%", "motion": "stretches Ir–S"}, {"frequency_cm-1": 337, "symmetry": "B3g", "relative_intensity": null, "raman_active": true, "kinetic_energy": "S 90%", "motion": "stretches Ir–S"}, {"frequency_cm-1": 337, "symmetry": "Au", "relative_intensity": null, "raman_active": false, "kinetic_energy": "S 88%", "motion": "stretches Ir–S"}, {"frequency_cm-1": 338, "symmetry": "B2u (∥ b)", "relative_intensity": 49, "raman_active": false, "kinetic_energy": "S 88%", "motion": "stretches Ir–S"}, {"frequency_cm-1": 342, "symmetry": "B3u (∥ a)", "relative_intensity": 55, "raman_active": false, "kinetic_energy": "S 94%"}, {"frequency_cm-1": 344, "symmetry": "B2u (∥ b)", "relative_intensity": 36, "raman_active": false, "kinetic_energy": "S 99%", "motion": "stretches Ir–S"}, {"frequency_cm-1": 347, "symmetry": "Au", "relative_intensity": null, "raman_active": false, "kinetic_energy": "S 99%", "motion": "stretches Ir–S"}, {"frequency_cm-1": 348, "symmetry": "B3g", "relative_intensity": null, "raman_active": true, "kinetic_energy": "S 96%", "motion": "stretches Ir–S"}, {"frequency_cm-1": 348, "symmetry": "B2g", "relative_intensity": null, "raman_active": true, "kinetic_energy": "S 94%"}, {"frequency_cm-1": 351, "symmetry": "B1u (∥ c)", "relative_intensity": 11, "raman_active": false, "kinetic_energy": "S 92%"}, {"frequency_cm-1": 351, "symmetry": "B3u (∥ a)", "relative_intensity": 3, "raman_active": false, "kinetic_energy": "S 89%"}, {"frequency_cm-1": 352, "symmetry": "B1g", "relative_intensity": null, "raman_active": true, "kinetic_energy": "S 97%", "motion": "stretches Ir–S"}, {"frequency_cm-1": 354, "symmetry": "Ag", "relative_intensity": null, "raman_active": true, "kinetic_energy": "S 99%"}, {"frequency_cm-1": 356, "symmetry": "B2g", "relative_intensity": null, "raman_active": true, "kinetic_energy": "S 98%"}, {"frequency_cm-1": 362, "symmetry": "B1u (∥ c)", "relative_intensity": 50, "raman_active": false, "kinetic_energy": "S 90%", "motion": "stretches Ir–S"}, {"frequency_cm-1": 363, "symmetry": "Ag", "relative_intensity": null, "raman_active": true, "kinetic_energy": "S 91%", "motion": "stretches Ir–S"}, {"frequency_cm-1": 371, "symmetry": "B3u (∥ a)", "relative_intensity": 0, "raman_active": false, "kinetic_energy": "S 94%", "motion": "stretches Ir–S"}, {"frequency_cm-1": 372, "symmetry": "B2g", "relative_intensity": null, "raman_active": true, "kinetic_energy": "S 94%", "motion": "stretches Ir–S"}, {"frequency_cm-1": 374, "symmetry": "B2u (∥ b)", "relative_intensity": 32, "raman_active": false, "kinetic_energy": "S 84%, Ir 16%", "motion": "stretches Ir–S"}, {"frequency_cm-1": 375, "symmetry": "B3g", "relative_intensity": null, "raman_active": true, "kinetic_energy": "S 85%, Ir 15%", "motion": "stretches Ir–S"}, {"frequency_cm-1": 378, "symmetry": "Au", "relative_intensity": null, "raman_active": false, "kinetic_energy": "S 92%", "motion": "stretches Ir–S"}, {"frequency_cm-1": 379, "symmetry": "B1g", "relative_intensity": null, "raman_active": true, "kinetic_energy": "S 92%", "motion": "stretches Ir–S"}, {"frequency_cm-1": 399, "symmetry": "B2g", "relative_intensity": null, "raman_active": true, "kinetic_energy": "S 96%", "motion": "stretches Ir–S"}, {"frequency_cm-1": 404, "symmetry": "Ag", "relative_intensity": null, "raman_active": true, "kinetic_energy": "S 96%", "motion": "stretches Ir–S"}, {"frequency_cm-1": 404, "symmetry": "B1u (∥ c)", "relative_intensity": 0, "raman_active": false, "kinetic_energy": "S 96%", "motion": "stretches Ir–S"}, {"frequency_cm-1": 406, "symmetry": "B3u (∥ a)", "relative_intensity": 0, "raman_active": false, "kinetic_energy": "S 97%", "motion": "stretches Ir–S"}, {"frequency_cm-1": 426, "symmetry": "Ag", "relative_intensity": null, "raman_active": true, "kinetic_energy": "S 97%", "motion": "stretches Ir–S"}, {"frequency_cm-1": 434, "symmetry": "B1u (∥ c)", "relative_intensity": 18, "raman_active": false, "kinetic_energy": "S 98%", "motion": "stretches Ir–S"}, {"frequency_cm-1": 474, "symmetry": "B2g", "relative_intensity": null, "raman_active": true, "kinetic_energy": "S 100%", "motion": "stretches Ir–S"}, {"frequency_cm-1": 478, "symmetry": "B3u (∥ a)", "relative_intensity": 1, "raman_active": false, "kinetic_energy": "S 100%", "motion": "stretches Ir–S"}]}, "ground_state": {"method": "r²SCAN", "program": "dft", "energy_above_hull_meV_per_atom": 0, "magnetic_order": "none"}, "notes_on_the_results": {"notes": ["The second strongest line, at 311 cm⁻¹, is 98% as strong as the strongest, so a small error could make them change places.", "The Born charges, as means over directions and each element's atoms, are −1.96 for Ir and 0.98 for S. A line's dipole needn't follow from the mean Born charges, since their principal values run from −3.03 to −0.92 for Ir and from −0.20 to 2.75 for S.", "The remaining notes are on the crystal's structure and ground state.", "Only estimates put some other structures of this formula higher, so one may still be lower. They rest partly on stored DFT results in the DFT code's r²SCAN, and partly on a structure that a learned potential relaxed, and DFT didn't.", "At its size, the gap in r²SCAN is typically 20 to 40% too narrow, by our tests, and can be under half the real one."]}, "run_times": {"this_property": ["r²SCAN DFPT Γ-point phonons, permittivity and Born charges with their ground state (24 atoms, 96 k-points, further k-points of its own for the field's response): 4.4 min on 16 vCPUs (AMD EPYC)."]}}